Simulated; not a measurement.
{"formula": "CaMg5In6", "space_group": "Immm", "property": "Bader charges", "method": {"name": "r²SCAN, with Bader's analysis of the density", "program": "our DFT code", "known_error": "In our tests on over 100 crystals, our DFT code's and VASP's mean charges of an element differed by 0.01 e in the median, and by about 0.3 e at most, in perchlorates, where our DFT code's match a calculation with all the electrons."}, "notes": ["Sites are numbered by element in the order of the structure's list, and are given only where an element's atoms differ by 0.05 e or more.", "A Bader charge is not an oxidation state: in a salt it's usually smaller, and in an alloy it also counts how the atoms share the space.", "Our own script averages the atoms' charges, and gives any maximum of the density on a bond between two like atoms of a non-metal or metalloid to those atoms.", "Electrons between the atoms, as in an electride, count as an atom's unless the density has a maximum there."], "structure": {"cell": {"a": 4.6, "b": 8.738, "c": 14.071}, "sites": [["Ca", "2a", 0, 0, 0], ["Mg", "2d", 0.5, 0, 0.5], ["Mg", "4i", 0, 0, 0.3302], ["Mg", "4j", 0.5, 0, 0.1729], ["In", "4h", 0, 0.2409, 0.5], ["In", "8l", 0, 0.2528, 0.1699]], "relaxed_in": "r²SCAN", "starting_structure": "a calculated one from the Alexandria database"}, "values": {"mean_charges_e": {"Ca": 1.26, "Mg": 1.38, "In": -1.36}, "charges_of_unlike_sites_e": {"Mg1": 1.45, "Mg2": 1.4, "Mg3": 1.33, "In1": -1.29, "In2": -1.4}, "mean_basin_volumes_Å3": {"Ca": 14.6, "Mg": 8.8, "In": 37.4}}, "ground_state": {"method": "r²SCAN", "program": "our DFT code", "energy_above_hull_meV_per_atom": 42, "magnetic_order": "none"}, "notes_on_the_results": {"notes": ["The remaining notes are on the crystal's structure and ground state.", "The crystal's relaxation began in space group C2/m with 12 atoms in the primitive cell, and ended within 0.03 Å of the higher symmetry of space group Immm."]}, "run_times": {"this_property": ["Our DFT code, r²SCAN single point with Bader charges (12 atoms, 324 k-points): 15 s on 16 vCPUs (AMD EPYC)."]}}